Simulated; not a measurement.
{"material": "amorphous Hf₅₃Al₂₅Zr₂₂ oxide", "nominal_atomic_percent": {"Al": 8.7, "Hf": 18.43, "O": 65.22, "Zr": 7.65}, "how_its_cells_were_made": "The learned potential PET-MAD-S 1.6 cooled 6 melts of about 100 atoms (starting temperature 4200 to 4500 K) at 93 to 99 K/ps, with its pressure corrected to DFT's, to 45% of their starting temperature, and then to 300 K in a few ps. VASP, in r²SCAN+rVV10 without spin, then relaxed each glass's atoms and volume at 0 K. Springs kept the hot anions from pairing. So fast a quench leaves more disorder than a real glass has, and the composition may really crystallise or unmix.", "cell": "Number 5 of 6. One cell's values scatter about the glass's.", "atoms_in_the_cell": {"Al": 10, "Hf": 19, "O": 67, "Zr": 7}, "structure": {"method": "A learned potential's quench, last relaxed in r²SCAN+rVV10 by our DFT code.", "cubic_cell_side_angstrom": 10.728, "positions_angstrom": {"Al": [[8.05, 5.33, 7.19], [10.01, 7.03, 8.94], [2.17, 2.55, 9.33], [3.76, 4.17, 0.41], [4.53, 7.93, 6.63], [1.62, 8.07, 7.07], [9.73, 3.77, 5.59], [2.25, 6.72, 9.75], [5.79, 5.72, 5.12], [8.42, 5.4, 10.45]], "Hf": [[2.72, 0.22, 7.37], [10.51, 9.93, 5.65], [2.12, 4.71, 6.55], [5.02, 8.83, 9.79], [6.71, 3.47, 1.01], [7.93, 8.57, 7.23], [5.57, 10.44, 5.04], [2.75, 0.54, 3.94], [2.5, 8.7, 1.23], [3.46, 3.93, 3.48], [8.25, 8.9, 3.35], [4.71, 2.85, 6.46], [10.62, 10.53, 9.19], [8.16, 1.61, 7.09], [2.65, 7.48, 4.28], [8.73, 1.7, 3.61], [8.15, 9.07, 10.62], [5.89, 10.59, 1.84], [10.6, 10.59, 1.67]], "O": [[10.13, 1.74, 2.09], [0.73, 2.83, 10.68], [7.82, 0.21, 2.5], [1.83, 10.47, 2.36], [9.91, 10.43, 3.77], [4.36, 9.53, 1.02], [9.51, 8.9, 1.67], [7.52, 3.13, 2.84], [4.11, 0.85, 5.92], [8.68, 8.71, 5.29], [6.43, 5.93, 6.75], [5.78, 1.7, 0.87], [1.48, 0.43, 5.55], [7.38, 5.42, 8.98], [1.24, 7.93, 2.78], [0.31, 4.75, 6.02], [2.54, 6.69, 6.43], [3.75, 7.32, 2.39], [1.51, 0.97, 8.85], [8.82, 3.65, 7.38], [3.3, 5.33, 9.85], [3.41, 2.46, 10.59], [3.57, 2.12, 8.09], [8.42, 3.53, 10.59], [2.48, 5.4, 4.21], [10.09, 5.05, 1.73], [1.33, 6.96, 0.46], [6.0, 9.04, 6.47], [9.47, 1.95, 5.56], [4.24, 4.53, 7.4], [1.03, 7.11, 8.49], [5.2, 4.06, 4.81], [3.17, 9.03, 6.98], [2.42, 4.34, 1.64], [0.82, 9.67, 7.55], [9.54, 1.51, 8.6], [2.93, 3.15, 5.51], [6.25, 9.28, 3.61], [4.68, 7.39, 8.26], [7.05, 1.06, 5.29], [2.1, 2.4, 3.19], [0.95, 9.81, 0.1], [4.91, 4.47, 1.86], [6.99, 8.41, 1.51], [9.51, 8.79, 8.95], [4.61, 7.04, 5.12], [6.26, 2.03, 7.85], [9.93, 3.59, 3.76], [6.97, 8.48, 9.0], [1.32, 3.7, 8.27], [9.08, 7.1, 10.67], [5.43, 6.84, 10.63], [4.29, 10.55, 8.87], [4.74, 0.8, 3.33], [3.49, 9.4, 4.36], [8.87, 10.4, 7.07], [9.11, 7.0, 3.25], [9.0, 6.84, 7.43], [9.97, 5.31, 9.42], [7.4, 5.44, 1.27], [6.44, 10.34, 10.5], [6.61, 6.11, 3.61], [5.44, 3.83, 10.11], [0.89, 8.32, 5.41], [3.07, 8.25, 10.04], [9.29, 0.02, 0.01], [8.32, 4.88, 5.32]], "Zr": [[10.13, 3.36, 9.22], [5.65, 6.79, 1.87], [8.44, 5.09, 3.27], [0.64, 3.41, 1.96], [5.35, 5.57, 8.81], [5.07, 1.56, 9.59], [10.49, 7.03, 1.67]]}}, "density": {"method": "The volume that VASP's r²SCAN+rVV10 gave after the learned potential's quench.", "known_error": "It was 4% from the measured density (root mean square) in 45 oxide glasses and dense films.", "g_per_cm3": 7.22}, "thermal_conductivity": {"method": "Calculated by the harmonic theory of Allen and Feldman, in r²SCAN+rVV10 without spin, by our plane-wave PAW DFT code. That relaxed the cell's atoms again at its volume, to 0.003 eV/Å, and found its force constants by perturbation theory, at 500 eV and Γ. They were interpolated to 4×4×4 wavevectors, with the long-ranged forces of the Born charges. A mode's diffusivity sums its couplings to the others by the heat flux, and we gave that sum's delta function a Gaussian's standard deviation of 1.2 meV, which is four spacings of the lower half of the modes. The modes have Bose–Einstein statistics, and the structure is frozen at every temperature. Anharmonicity, the long free paths of sound waves, any electrons' heat and a film's interfaces are left out.", "known_error": "It usually reads low, and it failed its check on films. For about 55 bulk oxide glasses at room temperature, it gave a median 0.8 of the measured value, and 0.65 to 1.1 for eight in ten. About a quarter of those were measured as diffusivities, which we multiplied by our own heat capacities. For 19 oxide and nitride films the median was 0.8 too, but that range was 0.5 to 1.6, and it predicted the changes between one laboratory's films no better than assuming none. In–Zn and In–Ga–Zn oxides read 0.45 to 0.75, and no oxide of Hf or Zr could be checked. Other temperatures are nearly unchecked, and the cold values can be much lower still, as Si₃N₄'s was at 100 K.", "at_300_k_w_per_m_k": 0.912, "along_x_y_and_z_at_300_k_w_per_m_k": [0.959, 0.871, 0.904], "by_temperature_w_per_m_k": {"100 K": 0.406, "150 K": 0.588, "200 K": 0.73, "250 K": 0.835, "300 K": 0.912, "400 K": 1.01, "500 K": 1.06, "600 K": 1.1}}, "dielectric_response": {"method": "Perturbation theory in r²SCAN+rVV10 by our DFT code, on a shifted 2×2×2 mesh, with the ions' part from the harmonic modes at Γ. One soft mode can dominate that part in a cell.", "known_error": "These weren't themselves checked against measurements. In 356 oxide cells both constants were a median 2% above those of a method in VASP, whose static constant erred by about 25% against measured oxides. That one was 1.6 to 1.8 times too high for five of nine films with much La or Zr, and only 0.4 to 0.6 of the four highest measured constants, those of Nb₂O₅, SrTa₂O₆, LaLuO₃ and a bismuth borate.", "electronic_dielectric_constant": 4.06, "static_dielectric_constant": 20.1, "mean_born_charges_e": {"Al": 3.0, "Hf": 4.94, "O": -2.38, "Zr": 5.07}}, "run_times": ["r²SCAN+rVV10 relaxation, perturbation theory with a field and Allen–Feldman sums in our DFT code (103 atoms): 744 s on 16 vCPUs (AMD EPYC)."]}